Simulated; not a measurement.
{"film": "amorphous In–Ga–Zn oxide (In:Ga:Zn = 2:1:2)", "defect": "one Cl in place of an O", "series": "Cl atoms in place of O in amorphous In–Ga–Zn oxide (In:Ga:Zn = 2:1:2), from site to site", "method": "Plane-wave PAW DFT in our DFT code, at the one k-point (¼, ¼, ¼) and at the film's own fixed lattice. r²SCAN found the structures, with the middle of a smooth cutoff at 330 eV in the searches and then at 540 eV. HSE06, DD-PBE0 and HISS are single points at those structures, at 510 eV. DD-PBE0 has 1/ε∞ = 0.265 of exact exchange, by the film's calculated ε∞, and HISS is a double range-separated hybrid. An even number of electrons was relaxed without spin, and then tested for a lower magnetic state in r²SCAN, but not in the hybrids. \"HSE06, relaxed\" is no single point, but has each structure converged again in HSE06. At each charge DFT relaxed starting structures about the site. Where a first round of those gave a form of the wanted sort, with an even number of electrons, a learned potential proposed more. The lowest form of that sort was taken, which needn't be the lowest in the cell. Where hops were searched, it then settled, step by step, into any lower minimum that it reaches with its charge kept, either over less than 0.2 eV or, if that minimum is no hop away, by a way no higher than its lowest hop. The film wasn't annealed about it. At +1 it's the ion Cl⁻ at the chosen O's site, or within 2.5 Å of it. At −1, r²SCAN searched for a form that traps two further electrons on metals, of which one lies within 4.2 Å of that site or of the ion. Where there is none, or the level (+1/−1) lies over the conduction edge, it's a shallow donor as far as this search shows, and any such trap is at most metastable. Its starts had the ion at or beside its site, so that form and level are for an ion that has had no time to diffuse away. Parting into a neutral vacancy and a distant ion is often lower, and is estimated apart, where both were calculated. That adds the vacancy's formation energy to that of the added ion that is its cell's lowest in r²SCAN, with no interaction or barrier. Charge 0 wasn't searched, since all three traps of one electron that we tested gave it to the band in a larger cell. A formation energy has the Fermi level at the same method's conduction edge, counts Cl from ½Cl₂ and O from ½O₂ at rest, and has Kumagai and Oba's correction for a charge's images. A level (q/q′) is the Fermi level at which those charges' lowest forms tie. Unless they say otherwise, levels are counted from the same method's conduction edge in the perfect cell, with its atoms at rest, so a positive one is in the band. The valence edge is that cell's highest filled level, and a level under it means that the holes would rather be in the band. Two charges' forms may lie at different places, and what is calculated from both then includes the energy of that move. The edges are from a 2×2×2 mesh through Γ. Electrons that spread over more than a quarter of the atoms are the band's, and give no value. Atoms' charges and spins, lengths and harmonic wavenumbers are r²SCAN's, the last with all but the defect's own atoms held. A free energy adds the ideal gases, those atoms' modes and an O₂'s spin states, less the chosen O's three modes for each O of the film that those atoms include or replace, and no other change in the film's vibrations or edges. To see whether the glass itself had relaxed, each of r²SCAN's forms was undone and relaxed, which can miss a gain. A form one hop away wasn't, and may include one. It's the end of a hop that was recorded, and others may end lower. In, Ga and Zn count as bonded to O, F or N within 2.65, 2.35 and 2.5 Å, and to Cl within 0.35 more. Two anions are bonded within 2.1 Å, or 2.3 with Cl. A metal's count of O leaves out an added O₂. Its bond to O is broken or made if it passes that length by 0.15 Å on both sides. Coordinates are in Å from the middle of the defect's anions, or from the O that has most of a lone hole, as are a form's distances to the chosen site and to other forms. The film's change leaves out any atom that is added or taken out, with its bonds.", "film's_making": "The film is modelled by 7 cubic, periodic and stoichiometric cells of 161 atoms, with no surface and no hydrogen of their own. A learned potential cooled each from a melt, at 10 K/ps from 1,900 to 700 K, at no pressure. 1 more of this film's cells was dropped for beginning to crystallise. r²SCAN relaxed the cells to zero pressure, though a cube keeps a shear stress of about 1 GPa, and aged them: it put a vacancy (neutral, and +2) or a proton at each O, or a hydride beside each metal atom, relaxed, undid that and relaxed again, and kept any form that was over 0.04 eV lower with no O–O or metal–metal bond. A wider search can still find lower ones. A sputtered or ALD film isn't made so, and its structure may differ.", "known_errors": "At 30 sites of ten such defects in three compositions, r²SCAN's search was repeated with up to twice the starts and other random shakes. Of their 55 forms, 51 kept their energy within 0.05 eV. The other four differed by 0.3 to 0.5 eV (20 to 35% of r²SCAN's mean gap), two each way, so a search can miss a lower form. The two that fell were among the five traps beside F or Cl, so the level (+1/−1) may well be too high, there by 0.15 eV. In cells four times as large, relaxed again in r²SCAN at the lower cutoff and with no new search, 55 formation energies moved by 0.13 eV, and 39 levels by 0.12 (root mean squares; both about 9% of that gap). Those of charged added O, of two holes and of two trapped electrons moved by up to 0.5. At the same structures, 16 r²SCAN levels differed in VASP by 0.04 eV, and 47 formation energies by 0.08 (root mean squares; 3 and 6% of that gap). At 15 sites this defect's formation energy at +1 was higher there, by 0.13 eV (9%) on average, for a reason that we haven't traced. From each method's conduction edge, 27 two-electron levels of added O, and of N, F or Cl in an O's place, lay on average 0.60 eV higher in r²SCAN than in the RPA with G₀W₀'s edge, and 0.42 higher in HSE06 (20 and 14% of G₀W₀'s gap). DD-PBE0's and HISS's differed from the RPA's by 2 and 4% of it (root mean squares).", "lab_check": "No energy or level of this defect in an amorphous film was compared with a measurement, so those and their trends with composition are unchecked. In crystals, the enthalpies of making ZnCl₂, GaCl₃ and InCl₃ from their metals' oxides and Cl₂, with O₂ given off, were compared with measured ones, at 298 K and with r²SCAN's harmonic modes. HSE06's were 0.06 eV off for each Cl (a root mean square; 25% of these small enthalpies), within our bar of 0.2 eV, r²SCAN's 28%, DD-PBE0's 24% and HISS's 9%. HSE06's changes between metals were off by 12% of the measured changes, within our bar of 50%. None has dispersion, which would lower these open crystals, so errors may cancel there. HSE06's gap of amorphous InGaZnO₄ is 21% under measured ones, and DD-PBE0's and HISS's are 8 to 9% over.", "cell": {"atoms": "In28 Ga14 Zn28 O91", "side_Å": 12.62, "film's_density_g/cm³": 6.03}, "site": "cell 3, site 116 (In3Ga), an O that was chosen at random, apart from its cell's others", "that_O_in_the_perfect_film": {"its_metals_(and_how_many_O_each_has)": "Ga at 1.82 Å (4 O), In at 2.17 Å (5 O), In at 2.27 Å (5 O), In at 2.31 Å (6 O)", "Bader_charge_e": -1.29, "electron's_potential_energy_over_the_mean_at_O_eV": -0.49, "atoms_within_3.5_Å_of_it_xyz": "O 0.00 0.00 0.00; Ga -1.13 0.16 -1.42; In 1.08 1.88 0.04; In 1.39 -1.77 0.26; In -0.82 -0.03 2.16; O 1.23 0.67 2.24; O 0.01 -2.04 1.83; O 2.23 1.15 -1.59; O -0.61 2.90 -0.60; O 1.48 -2.08 -1.74; O -2.89 0.58 -0.95; O -1.44 -1.40 -2.39; O -0.50 1.24 -2.84; O -2.21 1.59 1.59; O -2.67 -1.12 1.75"}, "cell's_gap_eV": {"r²SCAN": 1.2, "HSE06": 2.32, "DD-PBE0": 3.15, "HISS": 3.23, "HSE06, relaxed": 2.36}, "calculated_static_permittivity_in_the_correction": 13.2, "charges": [{"charge": "+1", "starting_structures": "26", "it_is": "a chloride ion", "its_anions": [{"atom": "Cl", "its_metals_(and_how_many_O_each_has)": "In at 2.54 Å (5 O), In at 2.55 Å (5 O), In at 2.63 Å (4 O)", "Bader_charge_e": -0.62}], "from_the_chosen_site_Å": 0.19, "film's_change": {"furthest_move": "Ga by 1.23 Å", "move_over_0.5_Å": "2 Ga, 4 O, 2 Zn and 3 In", "bonds_broken": "2 In–O, 1 Ga–O and 2 Zn–O", "bonds_made": "3 In–O, 2 Ga–O and 2 Zn–O"}, "atoms_within_3.5_Å_xyz": "Cl 0.00 0.00 0.00; In 1.16 2.21 -0.46; In -0.55 -0.09 2.49; In 1.65 -2.03 0.34; O 0.16 -2.11 1.88; Ga -1.46 0.58 -2.38; O -1.06 -1.22 -2.61; O -1.95 1.52 1.83; O 2.46 1.05 -1.57; O -2.79 0.74 -1.16; O -0.03 1.72 -2.68; O 1.70 -2.25 -1.65; O -0.64 3.21 -0.55; O 1.51 0.36 3.06", "its_own_atoms'_wavenumbers_cm⁻¹": [279, 215, 180], "formation_energy_eV": {"r²SCAN": 2.07, "HSE06": 2.27, "DD-PBE0": 2.61, "HISS": 2.63, "HSE06, relaxed": 2.3}, "of_which_the_images'_correction_in_r²SCAN_eV": 0.06, "to_add_for_a_free_energy_eV": {"against": "1 bar of Cl₂ and 0.2 bar of O₂"}}, {"charge": "−1", "starting_structures": "48, of which 37 shared their charge with a band, or had no bond to hold it", "it_is": "a chloride ion, with two electrons trapped near it", "its_anions": [{"atom": "Cl", "its_metals_(and_how_many_O_each_has)": "Ga at 2.37 Å (4 O), In at 2.50 Å (5 O), In at 2.54 Å (5 O), In at 2.81 Å (3 O)", "Bader_charge_e": -0.64}], "trapped_electrons": {"of_the_highest_filled_level": "In with 3 O has 27% (and gains 0.89 e), In with 6 O has 9% (and gains 0.27 e)", "closest_of_those_metals": "In–In at 2.90 Å, against 3.45 in the perfect film"}, "from_the_chosen_site_Å": 0.23, "film's_change": {"furthest_move": "O by 2.61 Å", "move_over_0.5_Å": "8 O, 4 In, 1 Ga and 1 Zn", "bonds_broken": "4 In–O, 1 Ga–O and 2 Zn–O", "bonds_made": "6 In–O, 2 Ga–O and 3 Zn–O"}, "atoms_within_3.5_Å_xyz": "Cl 0.00 0.00 0.00; Ga -1.41 -0.05 -1.91; In 0.90 2.23 -0.66; In -0.85 -0.29 2.38; In 1.31 -2.48 -0.16; O -0.09 -2.26 1.71; O 2.14 0.94 -1.84; O -0.43 1.61 -2.59; O -2.26 1.33 1.64; O -2.00 -1.88 -1.64; O 1.17 0.25 2.98; O -2.96 0.61 -1.19; O 3.02 -1.34 0.61; O -0.34 -0.84 -3.25; O 2.18 2.47 1.08", "its_own_atoms'_wavenumbers_cm⁻¹": [307, 225, 193], "trapped_electrons'_Kohn–Sham_level_from_the_conduction_edge_eV": {"r²SCAN": -0.53, "HSE06": -1.17, "DD-PBE0": -1.94, "HISS": -1.74, "HSE06, relaxed": -1.24}, "formation_energy_eV": {"r²SCAN": 4.65, "HSE06": 4.55, "DD-PBE0": 4.2, "HISS": 4.47, "HSE06, relaxed": 4.51}, "of_which_the_images'_correction_in_r²SCAN_eV": 0.12, "to_add_for_a_free_energy_eV": {"against": "1 bar of Cl₂ and 0.2 bar of O₂"}}], "between_the_charges'_forms_in_r²SCAN_Å": {"+1 and −1": 0.4}, "levels_from_the_conduction_edge_eV": {"(+1/−1)": {"r²SCAN": 1.29, "HSE06": 1.14, "DD-PBE0": 0.8, "HISS": 0.92, "HSE06, relaxed": 1.11}}, "stablest_of_these_charges_at_the_conduction_edge,_before_any_hop": {"r²SCAN": "+1", "HSE06": "+1", "DD-PBE0": "+1", "HISS": "+1", "HSE06, relaxed": "+1"}, "those_methods_agree_on_it": true, "formation_energy_of_this_site's_bare_vacancy,_before_any_settling_elsewhere,_by_charge_eV": {"+2": {"r²SCAN": 3.63, "HSE06": 3.75, "DD-PBE0": 4.5, "HISS": 4.83, "HSE06, relaxed": 3.8}, "0": {"r²SCAN": 3.95, "HSE06": 3.73, "DD-PBE0": 3.78, "HISS": 4.23, "HSE06, relaxed": 3.73}}, "energy_of_filling_it_from_½Cl₂,_with_electrons_at_the_conduction_edge_eV": {"from charge 0 to +1": {"r²SCAN": -1.88, "HSE06": -1.47, "DD-PBE0": -1.17, "HISS": -1.61, "HSE06, relaxed": -1.43}, "from charge +2 to +1": {"r²SCAN": -1.55, "HSE06": -1.48, "DD-PBE0": -1.89, "HISS": -2.2, "HSE06, relaxed": -1.5}}, "if_it_parts_into_that_vacancy_and_a_distant_ion": {"added_ions_compared_in_this_cell": 1, "formation_energy_of_the_lowest_at_−1_eV": {"r²SCAN": -0.39, "HSE06": -0.24, "DD-PBE0": -0.63, "HISS": -0.76, "HSE06, relaxed": -0.28}, "its_sum_with_the_neutral_vacancy's_eV": {"r²SCAN": 3.57, "HSE06": 3.5, "DD-PBE0": 3.15, "HISS": 3.47, "HSE06, relaxed": 3.44}, "that_sum_over_the_searched_form_at_−1_eV": {"r²SCAN": -1.09, "HSE06": -1.05, "DD-PBE0": -1.05, "HISS": -1.0, "HSE06, relaxed": -1.06}, "level_(+1/−1)_with_that_sum,_from_the_conduction_edge_eV": {"r²SCAN": 0.75, "HSE06": 0.62, "DD-PBE0": 0.27, "HISS": 0.42, "HSE06, relaxed": 0.57}}, "repeats": [{"method": "r²SCAN in VASP 6.6.1, with its usual PAW potentials (In_d, Ga_d, Zn, O and Cl), at 600 eV and at the same k-point and structures. Where a filled level lies within 0.5 eV of the conduction edge, the lower of a singlet and a triplet is taken. A charged cell's PBEsol start warns of BRMIX, as it begins from neutral atoms. The gases, the alignment, the gap and the edge are VASP's own, the last two from a run at Γ alone.", "cell's_gap_eV": 1.19, "formation_energy_by_charge_eV": {"+1": 2.27, "−1": 4.79}, "level_(+1/−1)_from_the_conduction_edge_eV": 1.26}], "notes": ["At charge +1, this is the form into which it settled while its hops were searched, 0.13 eV under the first search's lowest in r²SCAN. ", "At charge −1, in r²SCAN, the highest filled level lies within 0.55 eV of the conduction edge, so in a larger cell the band may take its electrons.", "In r²SCAN, HSE06, DD-PBE0, HISS and relaxed HSE06 it's a shallow donor here, unless the ion can leave its site behind, and this form at −1 is at most metastable."], "note_on_the_runs": "A run of rough relaxations has up to four, with the time of all and the steps of the longest.", "run_times": ["rough r²SCAN relaxations of a search, in our DFT code, 43 runs (161 atoms): 84 to 3,335 s each on 4 vCPUs (AMD EPYC, Intel Xeon).", "relaxations with a learned potential, and not DFT (161 atoms): 8 s on one shared H100.", "r²SCAN relaxation and single point, in our DFT code, 7 runs (161 atoms): 145 to 463 s each on 8 vCPUs (AMD EPYC, Intel Xeon).", "single points in HSE06, DD-PBE0, HISS, with the search for lower states, in our DFT code, 3 runs (161 atoms): 63 to 80 s each on one H100.", "HSE06 relaxation and single point, in our DFT code, 3 runs (161 atoms): 24 to 54 s each on one H100.", "r²SCAN force constants by finite differences, in our DFT code, 4 runs (161 atoms): 198 to 562 s each on 8 vCPUs (AMD EPYC, Intel Xeon).", "the molecule Cl₂ in each method, with its modes, in our DFT code (2 atoms): 120 s on 8 vCPUs (AMD EPYC).", "the molecule O₂ in each method, in our DFT code (2 atoms): 48 s on one H200.", "rough r²SCAN relaxations of a search, in our DFT code (161 atoms): 42 s on 8 vCPUs (AMD EPYC).", "single points in HSE06, DD-PBE0, HISS, with the search for lower states, in our DFT code (161 atoms): 58 s on one H200.", "HSE06 relaxation and single point, in our DFT code (161 atoms): 19 s on one H200.", "single points in r²SCAN, HSE06, DD-PBE0, HISS, with the search for lower states, in our DFT code (161 atoms): 119 s on one H200.", "single points in HSE06, with the search for lower states, in our DFT code (161 atoms): 34 s on one H200."]}